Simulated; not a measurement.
{"step": "Al(Me-amd)I* → AlI* + Me-amd*", "abbreviations": {"Me-amd": "N,N'-dimethylacetamidinate, C4H9N2"}, "face": "CoAl(110)", "about": "Part of a network of reactions for the thermal atomic layer deposition of CoAl on itself. The slab was cut from the crystal at rev-vdW-DF2's lattice (a = 2.839 Å), and is 6.2 Å thick, with its lowest 50% of atoms held and Al and Co outermost. It's the face that NiAl and RhAl have lowest in rev-vdW-DF2, and its surface energy is 5% above that of CoAl's own lowest, (210), at the middle of the film's range of chemical potentials. In rev-vdW-DF2's tests of this slab with Cl, CO and an adatom, a finer k-mesh than the energies' moved an energy of adsorption by up to 0.02 eV (0.8%), a wider cell (where the site was the same) by 0.006 eV (0.3%), and more held layers by 0.04 eV (1.9%), where the percentages are of those energies' mean size. The clean slab has no moment in rev-vdW-DF2, but r²SCAN+rVV10 has a magnetic state that is 41 meV an atom lower, which isn't used.", "method": "Plane-wave PAW DFT in our DFT code. rev-vdW-DF2 made the structures and vibrations, from starts that learned potentials proposed, and r²SCAN+rVV10, optB88-vdW and RPBE are single points on those structures. optB88-vdW is close kin to rev-vdW-DF2, so their agreement shows little, and RPBE has no dispersion, so it binds large fragments too weakly. A star marks what is adsorbed. Each fragment is alone in its cell on a clean face, where a film that grows is crowded and rough. Energies are electronic, with no zero-point energy unless they say so. The slab is Al32Co32, with its lowest 32 atoms held, in a cell of 0.91 nm² by 25 Å, with a dipole correction. Its k-mesh is 2×2 shifted for structures and 3×3 shifted for energies, which are extrapolated from a Gaussian smearing of 0.2 eV. Each energy had a search for lower electronic states. rev-vdW-DF2's also tested for a magnet, and the other methods have spin only where it found one. Wavenumbers are with the slab held still, so by the reduced mass the stretch of a bond to one of its atoms is too low, by up to about half where that atom is much the lighter. Reactants and products are each at their lowest found, and apart, from runs that aren't among those timed here. Atoms count as bonded within 1.22 times the sum of their covalent radii plus 0.1 Å, and hollows of different stacking aren't told apart.", "search": "The learned potential PET-MAD began 32 scans, and refined the lowest, which it also tried at 24 other places. Another learned potential climbed from 32 copies of the lowest tops. A second search began from a low pose of Al(Me-amd)I* that DFT had relaxed. DFT tried 2 of the lowest paths, and a lower one may exist. Moves between sites and conformers are taken to be faster than the step. One calculator jumped between all these structures, which is the likely cause of any warning on its trajectory's energy.", "known_errors": ["Against 15 barriers of small molecules on Ru, Rh, Ir and NiAl, derived from measurements (three are those of functionals that match molecular beams, one of them RPBE), the mean absolute error was 0.41 eV (46% of the mean size) in rev-vdW-DF2, 0.50 (55%) in r²SCAN+rVV10, 0.35 (39%) in optB88-vdW and 0.16 (18%) in RPBE. On average rev-vdW-DF2 put the 7 from the gas 0.56 eV (77%) too low, the 5 splittings on the surface 0.29 eV (31%) too low and the 3 recombinations 0.28 eV (22%) too high. In rev-vdW-DF2, 29 differences between them of over 0.2 eV (0.87 on average) were 58% off, and 86% had the right sign. So rev-vdW-DF2 missed our pass mark (0.2 eV and 25%, with differences under 50% off and 85% right in sign). RPBE met it. Trends between faces are barely tested. No measured case had a halogen, a precursor or a large ligand, or was on Mo or a silicide.", "In all 26 whole reactions that were checked against tabulated enthalpies (of metal halides, carbonyls and RuO₄), all four methods put the way from the gaseous precursor to the film too far uphill, by a mean 1.6 to 1.9 eV a molecule (47% to 57% of the mean size). Their spread doesn't show this error, and how it's shared among the steps is unknown.", "A random 162 steps were searched again on PET-MAD alone, about three times as hard and from another seed. In rev-vdW-DF2 its top was over 0.1 eV lower (about 14% of a typical barrier) in 24, and that much higher in 11. Only 10 of the lower ones were converged saddles that lead to the products, and those were at most 0.5 eV lower.", "As a test of the program alone, VASP made r²SCAN+rVV10 single points on the same structures for 1099 steps of smaller fragments without spin. Its barriers differed from our DFT code's by a mean 0.004 eV (0.6% of their mean size), and by at most 0.03."], "outcome": "The top is a saddle that was converged on DFT's forces, with a negative curvature along its mode. DFT relaxations from its two sides gave the structures before and after it. Those could stop at 0.05 eV/Å, so either may be a shelf and no true minimum.", "top_above_the_reactants_eV": {"rev-vdW-DF2": 0.95, "r²SCAN+rVV10": 1.02, "optB88-vdW": 0.91, "RPBE": 1.39, "range": "0.48 eV, 45% of their mean size (0.11 eV without RPBE)"}, "reaction_energy_eV": {"rev-vdW-DF2": 0.69, "r²SCAN+rVV10": 0.69, "optB88-vdW": 0.71, "RPBE": 0.95, "range": "0.26 eV, 34% of their mean size (0.02 eV without RPBE)", "signs": "agree"}, "rates": {"about": "By transition-state theory, at kT/h over the highest in free energy of the top and the two sides, with no tunnelling, diffusion or count of equivalent paths. Where two fragments meet, a constant is per site, and is to be multiplied by both coverages. The adsorbate's atoms vibrate harmonically on a rigid slab, with imaginary modes and those under 50 cm⁻¹ raised to that, which understates the entropy of what is loosely bound.", "°C": [200, 300, 400], "forward": {"rev-vdW-DF2_zero_point_change_to_the_top_eV": 0.01, "rev-vdW-DF2_prefactor_over_the_top_at_300_°C_per_s": "1.3e+10", "log10_rate_constant_per_s": {"rev-vdW-DF2": [0.0, 1.7, 2.9], "r²SCAN+rVV10": [-0.8, 1.0, 2.3], "optB88-vdW": [0.4, 2.1, 3.2], "RPBE": [-4.8, -2.2, -0.4], "range": [5.2, 4.3, 3.6], "range_without_RPBE": [1.2, 1.1, 0.9]}}, "backward": {"rev-vdW-DF2_zero_point_change_to_the_top_eV": -0.01, "rev-vdW-DF2_prefactor_over_the_top_at_300_°C_per_s": "1.0e+12", "log10_rate_constant_per_s": {"rev-vdW-DF2": [9.4, 9.9, 10.2], "r²SCAN+rVV10": [8.6, 9.2, 9.6], "optB88-vdW": [10.1, 10.4, 10.7], "RPBE": [7.4, 8.2, 8.8], "range": [2.7, 2.2, 1.9], "range_without_RPBE": [1.5, 1.2, 1.1]}}}, "in_rev-vdW-DF2": {"apart": {"Al(Me-amd)I*": "Al to 2 Al and 2 Co; I to 2 Al and 2 Co", "AlI*": "Al to 2 Al and 2 Co", "Me-amd*": "N to 1 Co (×2)"}, "along_the_path": {"before": {"eV_against_the_top_on_the_structures_mesh": -0.16, "parting_Al1–N12_Å": 2.02, "bonded": "Al to 2 Al and 2 Co; N to 1 Co; N to 1 Al"}, "top": {"eV_against_the_top_on_the_structures_mesh": 0.0, "parting_Al1–N12_Å": 2.7, "bonded": "Al to 2 Al and 2 Co; N to 1 Co; N to 1 Al"}, "after": {"eV_against_the_top_on_the_structures_mesh": -0.45, "parting_Al1–N12_Å": 4.18, "bonded": "Al to 2 Al and 2 Co; N to 1 Co (×2)"}}, "at_the_top": {"bonds_to_the_slab_Å": {"Al1–Co(s)": [2.3, 2.39], "Al1–Al(s)": [2.69, 2.74], "N6–Co(s)": [1.97], "N12–Al(s)": [2.04]}, "own_bonds_Å": {"C2–N6": 1.47, "N6–C7": 1.33, "C7–C8": 1.51, "C7–N12": 1.36, "N12–C13": 1.47, "Al1–I17": 2.54}, "bader_charge_e": 0.01, "bader_charges_e": {"Al1": 1.45, "C2": 0.3, "N6": -1.13, "C7": 0.98, "C8": 0.01, "N12": -1.34, "C13": 0.29, "I17": -0.72}, "work_function_eV": {"clean": 5.0, "with_it": 4.2}, "d_band_centre_of_the_bonded_atoms_when_clean_eV": -0.72, "largest_move_of_a_slab_atom_Å": 0.17, "wavenumbers_cm-1": "53i 23 37 83 95 106 122 139 158 172 207 219 244 253 268 310 387 423 452 525 550 614 799 942 1002 1017 1060 1084 1088 1112 1129 1332 1350 1359 1393 1401 1410 1423 1427 1447 1458 1487 2760 2907 2911 2946 2970 2979 2991 3004 3080", "structure_Å": "Al1 0.00 0.00 1.72; C2 1.81 -4.74 2.55; H3 2.71 -5.33 2.80; H4 1.20 -4.59 3.45; H5 1.20 -5.37 1.85; N6 2.16 -3.48 1.87; C7 2.37 -2.42 2.64; C8 2.61 -2.55 4.13; H9 2.68 -3.59 4.45; H10 3.55 -2.05 4.39; H11 1.81 -2.04 4.70; N12 2.40 -1.19 2.07; C13 2.98 -0.10 2.87; H14 4.07 -0.22 2.97; H15 2.79 0.86 2.36; H16 2.52 -0.03 3.87; I17 -0.59 0.31 4.17; Al(s) -1.61 1.24 -0.11; Al(s) 1.84 -1.11 0.11; Co(s) 0.88 1.18 -0.16; Co(s) -0.70 -1.09 -0.18; Co(s) 2.52 -3.51 -0.07"}}, "doubts": ["Some of these results are doubtful; see the notes after them."], "notes_on_the_results": {"doubts": ["Al(Me-amd)I* is 0.37 eV higher in rev-vdW-DF2 in the lowest pose found with no bond past the usual limit."]}, "run_times": ["a search for a fragment's poses with the learned potential PET-MAD (81 atoms): 638 s on 16 vCPUs (AMD EPYC).", "a search for a step's saddles with the learned potential PET-MAD, 2 runs (81 atoms): 1,353 to 1,528 s each on 16 vCPUs (AMD EPYC, Intel Xeon).", "rev-vdW-DF2 search for a saddle and its ends in our DFT code, with the learned potential PET-MAD choosing the steps, 2 runs (81 atoms): 409 to 697 s each on 16 vCPUs (AMD EPYC).", "rev-vdW-DF2 relaxation of a slab in our DFT code (64 atoms): 17 s on 16 vCPUs (AMD EPYC).", "rev-vdW-DF2 single point on a slab in our DFT code, with a search for lower electronic states, 3 runs (64 to 81 atoms): 11 to 360 s each on 16 vCPUs (AMD EPYC).", "r²SCAN+rVV10 single point on a slab in our DFT code, with a search for lower electronic states, 2 runs (64 to 81 atoms): 66 to 107 s each on 16 vCPUs (AMD EPYC).", "optB88-vdW single point on a slab in our DFT code, with a search for lower electronic states, 2 runs (64 to 81 atoms): 23 to 40 s each on 16 vCPUs (AMD EPYC).", "RPBE single point on a slab in our DFT code, with a search for lower electronic states, 2 runs (64 to 81 atoms): 18 to 28 s each on 16 vCPUs (AMD EPYC).", "searches for saddles and their ends with a learned potential, and not DFT (81 atoms): 8 s on one shared H100.", "rev-vdW-DF2 force constants of an adsorbate by finite differences in our DFT code, 3 runs (81 atoms): 315 to 1,122 s each on 16 vCPUs (AMD EPYC, Intel Xeon)."]}